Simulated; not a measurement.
{"formula": "EuPdH3", "space_group": "Pm-3m", "property": "plasma frequency and Fermi velocity", "method": {"name": "r²SCAN", "program": "The DFT code and BoltzTraP2 26.3.1", "known_error": "In our tests on 28 metals, its plasma frequencies missed the measured ones by 13% in the median and were mostly too high, most of all in the magnets Fe and FeSn, at 1.7 and 2.6 times the measured."}, "notes": ["BoltzTraP2 interpolated the bands from 140 irreducible k-points. The sums over the Fermi surface are at 300 K, without spin–orbit coupling. The plasma frequency is Drude's, unscreened. All electrons are taken to have one mean free path λ, which isn't calculated. Correlations that make electrons heavier are left out.", "These are the figures of the magnetic order that is given, and can change much with that order.", "The remaining notes are on the crystal's structure and ground state.", "r²SCAN puts Eu's filled 4f levels too high, which narrows the gap of a compound of divalent Eu or closes it, and its volume can be 5% too small.", "r²SCAN can choose the wrong magnetic order in a metal."], "structure": {"cell": {"a": 3.789}, "sites": [["Eu", "1a", 0, 0, 0], ["Pd", "1b", 0.5, 0.5, 0.5], ["H", "3c", 0, 0.5, 0.5]], "relaxed_in": "r²SCAN", "starting_structure": "a measured one, of the deuterated compound, from the Crystallography Open Database"}, "values": {"plasma_frequency_eV": 4.81, "rms_fermi_velocity_1e5_m_per_s": 6.46, "resistivity_times_mean_free_path_1e-16_ohm_m2": 15.6, "spin_polarisation_of_current_percent": -40}, "ground_state": {"method": "r²SCAN", "program": "dft", "energy_above_hull_meV_per_atom": 0, "magnetic_order": "ferromagnetic"}, "notes_on_the_results": {"notes": ["The mean plasma frequency is 2.63 eV for the majority spin and 4.02 eV for the minority spin, which add in squares. In these sums the two spins have 0.17 and 0.06 states per eV and atom, with root-mean-square velocities of 4.16 and 10.3 × 10⁵ m/s. With one relaxation time, the current's spin polarisation is 40%, in favour of the minority spin."]}, "run_times": {"this_property": ["r²SCAN single point with band energies, 3 runs (5 atoms, 2,048 k-points, spin-polarised): from 10 s (bands at 60 k-points) to 16 s (bands at 320 k-points) on 4 vCPUs (AMD EPYC), summing to 36 s.", "BoltzTraP2, band interpolation and Boltzmann transport, 2 runs (5 atoms, 11 bands): 25 s (140 irreducible k-points) and 32 s (60 irreducible k-points) on 4 vCPUs (AMD EPYC).", "Together these used 6.2 vCPU-minutes."]}}